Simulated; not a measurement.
{"film": "amorphous In–Ga–Zn oxide (In:Ga:Zn = 3:2:1)", "defect": "one added H", "method": "Plane-wave PAW DFT in VASP 6.6.1, with the potentials In_d, Ga_d_GW, Zn, O and H, at 450 eV, in a periodic amorphous cell of about 72 metal atoms, made self-consistent at the one k-point (¼, ¼, ¼). Each run begins with a rough one in PBEsol, which in a charged cell gives a BRMIX warning, as it starts from neutral atoms. Every run is a single point at a structure that r²SCAN relaxed in our DFT code, in a cell that a learned potential had quenched. A defect's structure is a minimum from a search about one site. It needn't be the lowest there, nor its charge the stable one. The cell has one defect for about 100 O, and a uniform background cancels any charge. Its O are matched to the perfect film's by the least movement, which also names any vacant site, and a distance from the defect is from the nearest of that site and its H. The O K edge is the absorption of X-rays by one O's 1s electron, in the dipole approximation, as the mean of three polarisations. The cell is made self-consistent, without spin, with a whole 1s electron or half of one taken from that O and from the cell, in the meta-GGA r²SCAN or LAK. With that density held, the empty levels are found at four special k-points. A line's energy is its level, plus the cost in total energy of the whole hole in the same functional, plus one constant for each method, which puts crystalline ZnO's highest peak at 537.6 eV, the median of seven published spectra, which span 1.1 eV. Lines are Gaussians, 1 eV wide at half height, and there are no vibrations or excitations of a second electron. Everything is for 528 to 548 eV. The edge is where the cross-section first reaches 0.25 Mb, the mean energy is weighted by it, and a peak is a maximum that stands out by 3% of the highest. An initial-state shift is the depth of r²SCAN's 1s level with no hole, less the mean in the perfect cell. For that, the levels of the half of the atoms that lie furthest from the defect are aligned with the perfect cell's. The O is the hydroxyl's, or at a vacancy the one within 4 Å whose level the vacancy changes most, up or down. It's compared with the O at the same site of the perfect film. A film's spectrum would be the mean over all its O. The initial-state shifts aren't corrected for the charged defect's periodic images or background. In, Ga and Zn count as bonded to O within 2.65, 2.35 and 2.5 Å, and to H within 2.45, 2.2 and 2.25, and H to O within 1.3.", "film's_making": "The film is modelled by 8 cubic, periodic and stoichiometric cells of 174 atoms, with no surface and no hydrogen of their own. A learned potential cooled each from a melt, at 10 K/ps from 1,900 to 700 K, at no pressure. r²SCAN relaxed the cells to zero pressure, though a cube keeps a shear stress of about 1 GPa, and aged them: it put a vacancy (neutral, and +2) or a proton at each O, or a hydride beside each metal atom, relaxed, undid that and relaxed again, and kept any form that was over 0.04 eV lower with no O–O or metal–metal bond. A wider search can still find lower ones. A sputtered or ALD film isn't made so, and its structure may differ.", "known_errors": "At three sites in r²SCAN with a whole hole, a 3×3×3 mesh in place of the four k-points changed the cross-section by 1% on average, and moved the edge and peaks by at most 0.1 eV, though a faint peak can come or go. No larger cell was tried, and no second code has repeated a spectrum.", "lab_check": "Six measured peaks of crystalline β-Ga₂O₃, In₂O₃ and Mg(OH)₂ were compared with our nearest ones. On the scale that we had fixed beforehand, from the highest peaks of ZnO and MgO, r²SCAN's with a whole hole were 1.0 eV off on average, or 30% of the peaks' spacing, which misses our bar of 15%. That matched different peaks of MgO, so after seeing the spectra we set the scale here on ZnO alone. On it the miss is 0.5 eV (15%) with a whole hole in either functional, which is no fresh test. Half a hole does as well on the oxides, but gives no separate first peak in the hydroxide. The heights weren't checked, and we found no measured spectrum of a film like these or of a defect.", "series": "O K edges: added H atoms in amorphous In–Ga–Zn oxide (In:Ga:Zn = 3:2:1)", "cell": {"name": "cell 3, site 121", "atoms_with_no_defect": "In36 Ga24 Zn12 O102", "side_Å": 12.99, "film's_density_g/cm³": 6.15}, "charge": "+1", "hydrogen_is": "a hydroxyl", "atoms_within_4_Å_of_the_defect_or_described_below,_by_their_numbers_in_this_cell,_xyz_in_Å": "H 174: 0.00 0.00 0.00; O 101: 0.30 -0.49 -0.78; O 75: 0.02 2.08 1.35; Ga 47: -1.22 -1.79 -1.23; In 12: 0.96 1.07 -2.22; O 105: 2.61 -0.48 0.75; O 110: -2.51 -0.47 -1.18; O 117: -0.72 2.21 -1.60; In 25: 2.09 1.60 1.04; O 121: -2.33 -0.29 1.75; O 142: -1.04 -2.81 0.34; In 34: 2.30 -1.83 -0.91; O 81: 2.33 2.04 -0.99; In 11: 1.68 -1.49 2.43; O 145: 1.46 0.64 3.01; O 90: 0.14 -2.42 -2.46; O 100: 1.68 -3.01 0.79; In 5: -1.19 3.33 0.21; Zn 70: -2.72 1.42 -1.81; Ga 37: -3.53 -0.57 0.38; Ga 46: -0.05 1.86 3.22; In 24: -1.97 -2.29 2.22; O 167: 2.56 -0.57 -2.73; O 129: -0.01 -0.16 -3.87; O 164: -0.07 -2.25 3.28", "O": "atom 101", "is": "a hydroxyl's O", "neighbours_(and_how_many_O_each_metal_has)": "Ga at 2.04 Å (5 O), In at 2.22 Å (6 O), In at 2.41 Å (6 O); H at 0.972 Å", "from_the_defect_Å": 0.97, "in_the_perfect_film": "Ga at 1.90 Å (5 O), In at 2.10 Å (6 O), In at 2.15 Å (6 O)", "moved_from_there_Å": 0.22, "initial-state_shift_in_r²SCAN_eV": 1.14, "of_which_the_change_from_the_perfect_film_eV": 1.62, "absorption_in_the_perfect_film": {"cross-section_in_Mb_at_every_0.5_eV_from_528_eV": {"r²SCAN, whole hole": "0.00 0.00 0.00 0.00 0.01 0.05 0.12 0.24 0.44 0.69 0.88 0.91 0.79 0.62 0.52 0.50 0.48 0.52 0.65 0.79 0.89 0.90 0.79 0.75 0.75 0.72 0.64 0.57 0.49 0.39 0.33 0.29 0.28 0.31 0.33 0.32 0.30 0.28 0.29 0.30 0.31", "r²SCAN, half a hole": "0.00 0.00 0.00 0.01 0.04 0.09 0.17 0.29 0.47 0.68 0.82 0.91 0.89 0.72 0.59 0.53 0.50 0.59 0.72 0.79 0.90 0.98 0.98 0.99 0.99 0.97 0.89 0.77 0.63 0.51 0.41 0.36 0.35 0.37 0.37 0.36 0.34 0.34 0.35 0.36 0.35", "LAK, whole hole": "0.00 0.00 0.00 0.00 0.02 0.05 0.12 0.23 0.43 0.68 0.86 0.90 0.79 0.63 0.53 0.50 0.47 0.51 0.63 0.77 0.86 0.83 0.72 0.70 0.73 0.70 0.61 0.55 0.49 0.40 0.34 0.29 0.27 0.30 0.33 0.32 0.29 0.27 0.28 0.30 0.31"}, "peaks_in_eV_(and_Mb)": {"r²SCAN, whole hole": "533.3 (0.92), 538.3 (0.91), 545.0 (0.33)", "r²SCAN, half a hole": "533.7 (0.92), 540.0 (0.99)", "LAK, whole hole": "533.3 (0.90), 538.2 (0.86), 540.0 (0.73), 545.0 (0.33)"}, "edge_eV": {"r²SCAN, whole hole": 531.53, "r²SCAN, half a hole": 531.36, "LAK, whole hole": 531.55}, "mean_energy_eV": {"r²SCAN, whole hole": 538.44, "r²SCAN, half a hole": 538.67, "LAK, whole hole": 538.43}}, "absorption_with_the_defect": {"cross-section_in_Mb_at_every_0.5_eV_from_528_eV": {"r²SCAN, whole hole": "0.00 0.00 0.00 0.00 0.00 0.00 0.00 0.00 0.01 0.03 0.09 0.22 0.48 0.95 1.37 1.51 1.36 0.96 0.62 0.56 0.67 0.76 0.84 0.89 0.78 0.63 0.65 0.71 0.67 0.58 0.49 0.45 0.42 0.37 0.37 0.37 0.36 0.35 0.33 0.31 0.33", "r²SCAN, half a hole": "0.00 0.00 0.00 0.00 0.00 0.00 0.00 0.00 0.01 0.04 0.10 0.19 0.32 0.53 0.74 0.97 1.19 1.13 0.84 0.71 0.74 0.90 1.07 1.14 1.01 0.84 0.87 0.95 0.90 0.78 0.67 0.59 0.50 0.48 0.47 0.46 0.44 0.41 0.36 0.33 0.35", "LAK, whole hole": "0.00 0.00 0.00 0.00 0.00 0.00 0.00 0.00 0.01 0.04 0.11 0.25 0.54 1.04 1.41 1.43 1.28 0.93 0.62 0.54 0.63 0.71 0.74 0.79 0.76 0.63 0.61 0.67 0.67 0.60 0.52 0.46 0.43 0.38 0.36 0.37 0.36 0.35 0.33 0.32 0.32"}, "peaks_in_eV_(and_Mb)": {"r²SCAN, whole hole": "535.5 (1.51), 539.4 (0.89), 541.6 (0.71)", "r²SCAN, half a hole": "536.2 (1.22), 539.4 (1.14), 541.5 (0.95)", "LAK, whole hole": "535.2 (1.44), 539.6 (0.80), 541.7 (0.69)"}, "edge_eV": {"r²SCAN, whole hole": 533.58, "r²SCAN, half a hole": 533.77, "LAK, whole hole": 533.49}, "mean_energy_eV": {"r²SCAN, whole hole": 539.26, "r²SCAN, half a hole": 539.93, "LAK, whole hole": 539.23}}, "change_from_the_perfect_film_eV": {"edge": {"r²SCAN, whole hole": 2.05, "r²SCAN, half a hole": 2.41, "LAK, whole hole": 1.94}, "mean energy": {"r²SCAN, whole hole": 0.82, "r²SCAN, half a hole": 1.26, "LAK, whole hole": 0.8}}, "run_times": ["r²SCAN ground state, with core levels and field gradients, in VASP, 2 runs (174 to 175 atoms): 846 to 928 s each on 16 vCPUs (AMD EPYC).", "r²SCAN single point with a core hole, and its absorption at that density, in VASP, 2 runs (174 to 175 atoms): 1,754 to 1,796 s each on 16 vCPUs (AMD EPYC).", "r²SCAN single point with half a core hole, and its absorption at that density, in VASP, 2 runs (174 to 175 atoms): 1,988 to 2,094 s each on 16 vCPUs (AMD EPYC, Intel Xeon).", "LAK single point with a core hole, and its absorption at that density, in VASP, 2 runs (174 to 175 atoms): 2,211 to 3,513 s each on 16 vCPUs (AMD EPYC, Intel Xeon).", "LAK ground state, with core levels and field gradients, in VASP, 2 runs (174 to 175 atoms): 635 to 927 s each on 16 vCPUs (AMD EPYC, Intel Xeon)."]}